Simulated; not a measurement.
{"formula": "Sr2Ag4Ga3Sn", "space_group": "P-4m2", "property": "orbital make-up of the electronic states", "method": {"name": "r²SCAN, with Löwdin's projections of the states", "program": "our DFT code", "known_error": "In our tests on 61 crystals, our DFT code and VASP agreed within 0.05 eV on a centre and 1 point on a share nine times in ten, but another choice of orbitals often changes a share by 10 to 60% of itself, and typically moves a centre by 0.1 eV, or by 0.3 for an early metal's d and 0.7 for a metal's p."}, "notes": ["Our DFT code projects the states on free atoms' orbitals, made orthogonal by Löwdin's method, and our own script averages over energy, so counts and shares are approximate.", "A shell's centre is the mean energy of the middle 80% of its filled states, over all its element's atoms, and its marks are the means around their 10% and 90% points. Its count includes its share of the bonds, so a formally empty shell has one too.", "Energies are from the Fermi level, and states are counted down to −12 eV, or −17 for Ga 4s, Ga 4p, Sn 5s and Sn 5p. A shell may have gaps between its marks, so its centre is a mean and needn't be a level. Weight in a distant band can pull a mark far out, and the centre too.", "Densities of states are of both spins, and are converged to about 5%, except beside narrow peaks and in dips. Those at the Fermi level are averaged over about 0.1 eV, so beside a steep edge they take in its tail.", "The rest of the states lies in shells that aren't named, such as most elements' outer s, or in no orbital, as between the atoms. Most metals' empty p shells aren't projected on, so their neighbours' counts and shares take in part of that weight.", "The empty d shell of Sr is projected on for the shares, and not for the counts.", "The d shell of Sr is wide enough to take in part of the neighbours' states, so its weight at the Fermi level can be too high.", "These states are calculated without spin–orbit coupling, which would split Sn 5p."], "structure": {"cell": {"a": 4.544, "c": 10.991}, "sites": [["Sr", "2g", 0, 0.5, 0.2436], ["Ag", "1a", 0, 0, 0], ["Ag", "1b", 0.5, 0.5, 0], ["Ag", "2g", 0, 0.5, 0.6458], ["Ga", "1c", 0.5, 0.5, 0.5], ["Ga", "2g", 0, 0.5, 0.8808], ["Sn", "1d", 0, 0, 0.5]], "relaxed_in": "r²SCAN", "starting_structure": "a calculated one from the Alexandria database"}, "values": {"filled_shells": {"Ag 4d": {"electrons_per_atom": 9.8, "centre_eV": -5.26, "lower_mark_eV": -6.0, "upper_mark_eV": -4.4}, "Ga 4s": {"electrons_per_atom": 1.5, "centre_eV": -6.19, "lower_mark_eV": -8.2, "upper_mark_eV": -1.8}, "Ga 4p": {"electrons_per_atom": 2.6, "centre_eV": -2.33, "lower_mark_eV": -5.9, "upper_mark_eV": -0.3}, "Sn 5s": {"electrons_per_atom": 1.5, "centre_eV": -7.36, "lower_mark_eV": -9.4, "upper_mark_eV": -2.4}, "Sn 5p": {"electrons_per_atom": 3.1, "centre_eV": -2.72, "lower_mark_eV": -6.4, "upper_mark_eV": -0.5}}, "states_at_the_fermi_level_per_eV_per_atom": 0.41, "mean_states_per_eV_per_atom_in_ranges_from_the_fermi_level": {"−1.5 to 0 eV": 0.43, "−0.3 to 0 eV": 0.45, "0 to 0.3 eV": 0.44, "0 to 1.5 eV": 0.38}, "shares_at_the_fermi_level_percent": {"Ga 4p": 46, "Sr 4d": 24, "Sn 5p": 10, "Ag 4d": 7, "Ga 4s": 4, "Sn 5s": 1, "the rest": 9}, "states_at_the_fermi_level_per_eV_per_atom_of_its_element": {"Sr 4d": 0.49, "Ag 4d": 0.069, "Ga 4s": 0.058, "Ga 4p": 0.63, "Sn 5s": 0.057, "Sn 5p": 0.4}}, "ground_state": {"method": "r²SCAN", "program": "our DFT code", "energy_above_hull_meV_per_atom": 68, "magnetic_order": "none"}, "notes_on_the_results": {"notes": ["Within 1.5 eV of the Fermi level the density of states, per eV and atom and averaged over about 0.1 eV, is highest (0.50) at −0.35 eV. Within 1.5 eV of the Fermi level it is lowest (0.29) at the upper end of that range."]}, "run_times": {"this_property": ["Our DFT code, r²SCAN single point with density of states, 2 runs (10 atoms, 256 k-points, 1,350-point k-mesh for the density of states): 40 to 51 s each on 16 vCPUs (AMD EPYC).", "Of these, the runs added for the analysis of the shells (methods run: r²SCAN) used 14 vCPU-minutes.", "Of these, the runs added for the analysis of the Fermi level (methods run: r²SCAN) used 11 vCPU-minutes.", "A calculation may also rest on runs that weren't added for it."]}}